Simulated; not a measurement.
{"material": "Pt(111) on Li-ended LiAlO₂(101) (γ-LiAlO₂ structure)", "family": "metal films on oxides and halides", "design": {"metal": "Pt(111)", "substrate": "LiAlO2(101):Li"}, "interface": "Pt(111) on Li-ended LiAlO₂(101) (γ-LiAlO₂ structure)", "metal_structure": "fcc", "model": "A clean film on a clean face, at 0 K. It is strained to a common cell with at least six of its atoms to a layer, and never to a smaller one or a multiple of that, even where the two lattices match, so it usually meets the face at many different sites. The work of adhesion is the work to part them, or twice the metal's surface energy if that is less. The contact angle follows from it by the Young–Dupré equation.", "method": "r²SCAN+rVV10 with PAW at 450 eV, in the DFT code. The learned potential PET-MAD searched for the face's reconstruction and the film's placing, and DFT relaxed the lowest that it found, with the ceramic's lower half held and the film's outer layers rigid. There is no dipole correction. Each material's crystal and surface energy, and an insulator's band edges, were calculated once beforehand, and aren't among this design's timed runs.", "check_against_measurements": {"summary": "The work of adhesion was compared with published wetting, mostly read at second hand (Harding 1970, Ogino 1973, Li 1992, Gladkikh 2015, and others). Nearly all is of liquid drops, whose works were divided by 0.78, the median ratio of the liquids' measured tensions to the calculated surface energies. On 46 pairs, changes were 0.73 J/m² off, against 0.84 for predicting none, but changes of substrate alone were no better than predicting none, and Fe, Co and Ni on silica came out about 1 J/m² too low. So the least change is supported only for a change of metal. A single contact angle, fitted to all pairs, does better, at 0.60. Pairs that reacted in the laboratory were left out, though some are allowed here, such as Ti on MgO. The angle was not scored, and the height and the barrier are unchecked. Three pairs that were found later, on Y₂O₃ and BaTiO₃, were missed by 0.4 to 0.6 J/m², and leave those figures nearly as they are. Only 16 of the listed crystals were compared, so the rest are unchecked, as are films of Sb, Bi and compounds.", "properties": {"work of adhesion": {"bar": "missed, with an error in a change of 0.73 J/m² where at most 0.45 was allowed, and 73% of signs right where 80% were needed", "least_change_taken_as_resolved": "0.8 J/m²"}}, "failed": {"a work of adhesion's change between two substrates": "an error in a change of 0.68 J/m², against a bar of 0.45 and 0.60 for predicting no change"}}, "warnings": ["This face's ending names its highest atoms, or an ionic crystal's highest cation, which needn't make up its whole outer plane."], "work_of_adhesion_J_per_m2": 0.93, "work_to_part_J_per_m2": 0.93, "work_to_part_before_sides_relax_J_per_m2": 1.17, "work_to_part_by_PET_MAD_J_per_m2": 0.68, "given_back_as_sides_relax_J_per_m2": {"film": 0.05, "ceramic": 0.19}, "contact_angle_degrees": 124, "metal_surface_energy_J_per_m2": 2.1, "ceramic_surface_energy_mean_of_both_faces_J_per_m2": 1.73, "first_layer_above_highest_ceramic_atom_angstrom": 1.91, "first_layer_to_nearest_ceramic_atom": {"Pt–O": {"least_angstrom": 2.09, "mean_angstrom": 3.15, "film_atoms": 6, "film_atoms_near_the_least": 1, "near_means_within_angstrom": 0.35}, "Pt–Al": {"least_angstrom": 3.51, "mean_angstrom": 4.22, "film_atoms": 6, "film_atoms_near_the_least": 1, "near_means_within_angstrom": 0.35}, "Pt–Li": {"least_angstrom": 2.51, "mean_angstrom": 2.95, "film_atoms": 6, "film_atoms_near_the_least": 4, "near_means_within_angstrom": 0.35}}, "in_the_top_angstrom_of_a_cell_of_the_bare_face": "2 Li and 2 O", "area_angstrom2": 41.6, "film_principal_strains": [0.0696, -0.0297], "angle_as_laid_between_film_shortest_in_plane_bond_and_face_shortest_repeat_degrees": 27.6, "k_mesh": [5, 3, 1], "electron_barrier_with_HSE06_edges_eV": 3.65, "ceramic_HSE06_gap_on_its_mesh_eV": 6.59, "barrier_range_over_the_middle_atoms_eV": 0.22, "barrier_definition": "The bulk's HSE06 conduction edge, lined up on the electrostatic potential at the slab's middle atoms, less the slab's r²SCAN+rVV10 Fermi level. The range is the span of those atoms' line-ups. That span is between single sites of a thin, relaxed slab, and isn't the mean's error. In 173 test designs the innermost atoms alone moved the mean by at most about 0.25 eV.", "bulk_HSE06_and_r2SCAN_edges_seconds_on_16_CPUs": 29, "crystals": ["LiAlO₂ is indexed in P41212, with a = 5.143 Å, c = 6.233 Å, as DFT relaxed it. It started from the Crystallography Open Database's entry 4002659, which PET-MAD relaxed first."], "structure_relaxed_by_PET_MAD": {"cell_angstrom": [[0.0, 5.143, 0.0], [-8.081, 0.0, 0.0], [0.0, 0.0, 31.13]], "elements": ["O", "Al", "O", "O", "Al", "Al", "O", "O", "Al", "O", "Li", "O", "Li", "Li", "O", "Li", "O", "Al", "O", "O", "Al", "Al", "O", "O", "Al", "O", "Li", "O", "Li", "Li", "O", "Li", "O", "Al", "O", "O", "Al", "Al", "O", "O", "Al", "O", "Li", "O", "Li", "Li", "O", "Li", "Pt", "Pt", "Pt", "Pt", "Pt", "Pt", "Pt", "Pt", "Pt", "Pt", "Pt", "Pt", "Pt", "Pt", "Pt", "Pt", "Pt", "Pt", "Pt", "Pt", "Pt", "Pt", "Pt", "Pt"], "positions_angstrom": [[-4.962, 1.299, 5.5], [-6.441, 0.74, 6.029], [-7.016, 4.312, 5.919], [-2.26, 0.896, 6.5], [-2.227, 4.379, 6.811], [-3.824, 1.706, 6.714], [-3.62, 3.436, 6.876], [-7.287, 1.692, 7.191], [-7.358, 3.442, 7.348], [-0.974, 3.696, 7.739], [-1.046, 1.598, 7.747], [-4.386, 1.087, 8.312], [-4.598, 4.178, 8.351], [-6.155, 1.641, 8.861], [-6.369, 3.68, 8.8], [-1.721, 3.531, 9.482], [-1.756, 1.491, 9.534], [-3.392, 0.911, 9.764], [-3.394, 4.293, 9.971], [-7.113, 0.866, 10.343], [-6.919, 4.253, 10.374], [-0.527, 1.671, 10.778], [-0.321, 3.424, 10.824], [-4.084, 1.718, 11.161], [-4.077, 3.472, 11.372], [-5.699, 4.077, 11.632], [-5.737, 0.97, 11.79], [-1.092, 1.069, 12.331], [-1.25, 4.172, 12.372], [-2.879, 1.601, 12.827], [-3.066, 3.648, 12.805], [-6.502, 3.556, 13.316], [-6.541, 1.552, 13.399], [-0.059, 0.903, 13.762], [-0.052, 4.287, 13.994], [-3.839, 0.855, 14.337], [-3.59, 4.237, 14.383], [-5.343, 1.689, 14.703], [-5.098, 3.444, 14.832], [-0.799, 1.686, 15.169], [-0.747, 3.443, 15.407], [-2.349, 4.1, 15.609], [-2.45, 0.916, 15.842], [-6.108, 1.115, 16.133], [-5.818, 4.54, 16.243], [-6.359, 2.586, 17.025], [-7.69, 3.872, 16.707], [-7.863, 0.675, 16.557], [-5.185, 8.934, 18.975], [-3.902, 6.384, 18.922], [-7.948, 8.802, 18.786], [-6.594, 6.166, 18.997], [-10.634, 8.964, 18.878], [-9.31, 6.354, 18.902], [-5.21, 5.464, 21.212], [-3.852, 8.042, 21.182], [-7.929, 5.441, 21.178], [-6.57, 8.015, 21.142], [-10.606, 5.484, 21.163], [-9.232, 8.076, 21.106], [-5.207, 7.159, 23.363], [-3.86, 4.588, 23.363], [-7.901, 7.159, 23.363], [-6.554, 4.588, 23.363], [-10.594, 7.159, 23.363], [-9.248, 4.588, 23.363], [-5.207, 8.874, 25.63], [-3.86, 6.302, 25.63], [-7.901, 8.874, 25.63], [-6.554, 6.302, 25.63], [-10.594, 8.874, 25.63], [-9.248, 6.302, 25.63]]}, "structure_relaxed_by_DFT": {"cell_angstrom": [[0.0, 5.143, 0.0], [-8.081, 0.0, 0.0], [0.0, 0.0, 31.13]], "elements": ["O", "Al", "O", "O", "Al", "Al", "O", "O", "Al", "O", "Li", "O", "Li", "Li", "O", "Li", "O", "Al", "O", "O", "Al", "Al", "O", "O", "Al", "O", "Li", "O", "Li", "Li", "O", "Li", "O", "Al", "O", "O", "Al", "Al", "O", "O", "Al", "O", "Li", "O", "Li", "Li", "O", "Li", "Pt", "Pt", "Pt", "Pt", "Pt", "Pt", "Pt", "Pt", "Pt", "Pt", "Pt", "Pt", "Pt", "Pt", "Pt", "Pt", "Pt", "Pt", "Pt", "Pt", "Pt", "Pt", "Pt", "Pt"], "positions_angstrom": [[-4.962, 1.299, 5.5], [-6.441, 0.74, 6.029], [-7.016, 4.312, 5.919], [-2.26, 0.896, 6.5], [-2.227, 4.379, 6.811], [-3.824, 1.706, 6.714], [-3.62, 3.436, 6.876], [-7.287, 1.692, 7.191], [-7.358, 3.442, 7.348], [-0.974, 3.696, 7.739], [-1.046, 1.598, 7.747], [-4.386, 1.087, 8.312], [-4.598, 4.178, 8.351], [-6.155, 1.641, 8.861], [-6.369, 3.68, 8.8], [-1.721, 3.531, 9.482], [-1.756, 1.491, 9.534], [-3.392, 0.911, 9.764], [-3.394, 4.293, 9.971], [-7.113, 0.866, 10.343], [-6.919, 4.253, 10.374], [-0.527, 1.671, 10.778], [-0.321, 3.424, 10.824], [-4.084, 1.718, 11.161], [-4.077, 3.472, 11.372], [-5.7, 4.081, 11.639], [-5.742, 0.977, 11.781], [-1.104, 1.079, 12.336], [-1.26, 4.181, 12.36], [-2.898, 1.606, 12.81], [-3.074, 3.652, 12.818], [-6.517, 3.569, 13.297], [-6.548, 1.57, 13.405], [-0.07, 0.929, 13.757], [-0.056, 4.311, 14.0], [-3.851, 0.874, 14.355], [-3.603, 4.252, 14.387], [-5.355, 1.711, 14.707], [-5.111, 3.464, 14.847], [-0.807, 1.715, 15.17], [-0.767, 3.474, 15.4], [-2.361, 4.13, 15.614], [-2.473, 0.955, 15.799], [-6.131, 1.152, 16.144], [-5.867, 4.572, 16.191], [-6.352, 2.658, 16.987], [-7.71, 3.921, 16.702], [-7.891, 0.729, 16.554], [-5.17, 9.009, 18.957], [-3.874, 6.477, 18.904], [-7.93, 8.932, 18.778], [-6.553, 6.284, 18.977], [-10.615, 9.039, 18.878], [-9.275, 6.436, 18.916], [-5.193, 5.463, 21.159], [-3.838, 8.029, 21.135], [-7.914, 5.398, 21.107], [-6.551, 8.013, 21.094], [-10.595, 5.452, 21.118], [-9.229, 8.042, 21.086], [-5.198, 7.09, 23.284], [-3.851, 4.518, 23.284], [-7.891, 7.09, 23.284], [-6.544, 4.518, 23.284], [-10.585, 7.09, 23.284], [-9.238, 4.518, 23.284], [-5.198, 8.804, 25.551], [-3.851, 6.232, 25.551], [-7.891, 8.804, 25.551], [-6.544, 6.232, 25.551], [-10.585, 8.804, 25.551], [-9.238, 6.232, 25.551]]}, "run_times": ["search of a film's placings with PET-MAD (72 atoms): 62 s on 16 vCPUs (Intel Xeon).", "r²SCAN+rVV10 relaxation of a slab, 5 runs (24 to 72 atoms): 35 to 275 s each on 16 vCPUs (AMD EPYC, Intel Xeon).", "r²SCAN+rVV10 levels of a slab (72 atoms): 44 s on 16 vCPUs (AMD EPYC)."]}